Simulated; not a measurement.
{"formula": "Rb3La2NdS6", "space_group": "C2/m", "property": "electric field gradients and quadrupole couplings", "method": {"name": "r²SCAN+rVV10", "program": "our DFT code", "known_error": "In our tests on 74 crystals, 83 quadrupole couplings of various elements lay typically 10% from the measured ones, and within 25% four times in five, though small ones can be far off."}, "notes": ["The gradients are for atoms at rest. Vzz is the tensor's principal value of largest size. A coupling is the size of eQVzz/h, for the isotope's tabulated quadrupole moment Q (Stone, IAEA, INDC(NDS)-0833, 2021). A site's number counts its element's sites in the structure's order.", "Any hyperfine field from the 4f moments of Nd is left out.", "The remaining notes are on the crystal's structure and ground state.", "Nd is calculated as trivalent, with its 4f electrons held in the core, so their moment and levels are left out. Its PAW file is pslibrary's, regenerated with an added f projector that was set by agreement with VASP.", "The gap in r²SCAN+rVV10 is usually too narrow, but the 4f levels that are left out, above all Pr's and Tb's, can really lie inside a wide gap, and make the real one narrower still."], "structure": {"cell": {"a": 7.38, "b": 12.783, "c": 7.998, "beta": 107.92}, "sites": [["Rb", "2a", 0, 0, 0], ["Rb", "4g", 0, 0.3331, 0], ["La", "4h", 0, 0.1666, 0.5], ["Nd", "2d", 0, 0.5, 0.5], ["S", "4i", 0.2377, 0, 0.7007], ["S", "8j", 0.2315, 0.3353, 0.7007]], "relaxed_in": "r²SCAN+rVV10", "starting_structure": "a calculated one from the Alexandria database"}, "values": {"sites": {"Rb1": {"Vzz_1e21_V_per_m2": -4.87, "asymmetry": 0.03, "isotope": "87Rb", "quadrupole_coupling_size_MHz": 15.7, "highest_NQR_line_MHz": 7.86}, "Rb2": {"Vzz_1e21_V_per_m2": -4.84, "asymmetry": 0.01, "isotope": "87Rb", "quadrupole_coupling_size_MHz": 15.6, "highest_NQR_line_MHz": 7.81}, "La": {"Vzz_1e21_V_per_m2": 6.08, "asymmetry": 0.0, "Vzz_axis": "at 58° to its shortest bond (to S)", "isotope": "139La", "quadrupole_coupling_size_MHz": 30.3, "highest_NQR_line_MHz": 6.49}, "Nd": {"Vzz_1e21_V_per_m2": null}, "S1": {"Vzz_1e21_V_per_m2": 0.56, "asymmetry": 0.66, "isotope": "33S", "quadrupole_coupling_size_MHz": 0.937, "highest_NQR_line_MHz": 0.502}, "S2": {"Vzz_1e21_V_per_m2": 0.56, "asymmetry": 0.67, "isotope": "33S", "quadrupole_coupling_size_MHz": 0.932, "highest_NQR_line_MHz": 0.5}}}, "ground_state": {"method": "r²SCAN+rVV10", "program": "our DFT code", "energy_above_hull_meV_per_atom": 1, "magnetic_order_without_4f_moments": "none"}, "notes_on_the_results": {"notes": ["In 10²¹ V/m², Vzz comes out as +4.91 (asymmetry 0.00) at Nd. That isn't given as a value, since the 4f electrons are frozen as a round shell, which leaves out their own gradient."]}, "run_times": {"this_property": ["Our DFT code, r²SCAN+rVV10 single point with electric field gradients (12 atoms, 108 k-points): 9 s on 16 vCPUs (Intel Xeon)."]}}